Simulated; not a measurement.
{"formula": "Cu3Sn", "space_group": "Pmmn", "property": "optical response and colour of a metal", "method": {"name": "r²SCAN", "program": "dft", "known_error": "In our tests on 21 metals, its reflectance near 633 nm missed the measured one by 4 percentage points in the median, but by 19 to 28 in copper, TiN and AuAl₂, and in an earlier test by 38 in VN."}, "notes": ["The spectrum is that of independent particles, without local fields or spin–orbit coupling. The free electrons' damping isn't calculated, but taken as 0.1 eV. The transitions between bands are smeared by 0.1 eV, and their lifetimes, which would smooth peaks and dips, are left out.", "A reflectance is a flat surface's at normal incidence, and the colour is that of its mirror reflection in daylight. They and ε are means over polarisations. The film is free-standing and has that mean ε, and the sunlight is AM1.5G. The sphere is far smaller than the wavelength, and a value for a range is a mean over photon energy. The dip is the lowest clear local minimum from 390 to 750 nm, and its place is only rough.", "r²SCAN puts the filled d bands of Cu too high, so any transitions from them begin too low, in a true metal by some tenths of an eV.", "The lowest plasmon is taken as the first energy at which ε₁ rises through zero with an ε₂ under 2, or under 5 if that zero is sharp. The strongest peak of energy loss can lie far higher. Over 8 eV ε₁ often grazes zero, so the plasmon can be many eV wide, and another zero could have counted. Its energy hasn't been tested against measurement.", "The remaining notes are on the crystal's structure and ground state.", "r²SCAN puts grey tin, the reference for Sn, about 0.1 eV per atom too far below white tin, the metal (against the real difference in Mehl et al., arXiv:2010.07168). So a metal's formation energy can be about 0.1 eV too high for each Sn atom, as our fit to measured intermetallics also finds, with a wide scatter. That changes its energy above the hull only where elemental Sn is a competing phase."], "caution": "The crystal's structure or ground state is in some doubt; see the notes after the results.", "values": {"unscreened_plasma_energy_of_free_electrons_eV": 7.49, "least_unscreened_plasma_energy_over_polarisations_eV": 7.29, "polarisation_of_plasmon_and_onset": "none, as they are those of the mean ε", "lowest_plasmon_eV": 14.43, "interband_onset_eV": null, "reflectance_percent": {"450 nm": 61, "550 nm": 56, "633 nm": 48, "650 nm": 46}, "permittivity_at_633_nm": {"ε1": 2.3, "ε2": 16}, "dip_in_reflectance": {"wavelength_nm": 670, "reflectance_percent": 46}, "interband_ε2": {"0.5 eV": 46, "0.75 eV": 29, "1 eV": 10, "1.25 eV": 6.2, "1.5 eV": 6.4, "2 eV": 17, "3 eV": 15, "5 eV": 7.0}, "colour_CIELAB": {"L*": 79, "a*": -3, "b*": -6, "C*": 7}, "sunlight_absorbed_by_an_opaque_piece_percent": 30, "daylight_through_a_10_nm_film_percent": 21, "width_of_hyperbolic_range_eV": 0.0, "absorption_of_a_small_sphere_in_water_um2_per_um3": {"400 to 700 nm": 14, "700 to 1350 nm": 6.4}, "mean_interband_ε2_from_800_to_2500_nm": 17}, "structure": {"origin_choice": 2, "cell": {"a": 4.264, "b": 5.482, "c": 4.8}, "sites": [["Cu", "2a", 0.25, 0.25, 0.2022], ["Cu", "4e", 0.25, 0.5035, 0.6549], ["Sn", "2b", 0.25, 0.75, 0.1573]], "relaxed_in": "r²SCAN", "starting_structure": "a calculated one from the Materials Project"}, "ground_state": {"method": "r²SCAN", "program": "dft", "energy_above_hull_meV_per_atom": 32, "magnetic_order": "none"}, "notes_on_the_results": {"notes": ["The free electrons' plasma energy is 7.49 eV (7.7 along a, 7.5 along b and 7.3 along c). The mean ε₁ first rises through zero at 1.84 eV, but with an ε₂ of 13 that is too damped to count as a plasmon. The lowest zero that is sharp, or has little loss, is the plasmon at 14.43 eV.", "Up to 8 eV, the mean ε₂ of the transitions between bands has a local peak of 21 at 2.3 eV. It is already over 1 at 0.3 eV, the lowest energy that is looked at, so no onset is given. A clear window, in which it stays under 1 just above the plasmon, is looked for only where the plasmon lies under 5 eV.", "At 633 nm, by axis, ε is 0.93 + 14i along a, 6.0 + 14i along b and 0.01 + 20i along c. Depending on the polarisation, it reflects 47% along a, 42% along b and 54% along c, a contrast of 12 points.", "Between 0.5 and 5 eV, a small sphere of it in water absorbs with its most prominent peak at 1.70 eV, where its cross-section for each volume is 19 μm² per μm³ and ε is −4.2 + 6.3i for the polarisation that absorbs most. By 5 eV that cross-section has risen further, to 73. The sphere's plasmon needs ε₁ near −3.5 and a small ε₂.", "From 2.02 eV to 2.37 eV, ε₁ is negative for one polarisation and positive for another, and that is the widest of several such stretches. But to count as hyperbolic it has to be larger in size than ε₂ in both, and no such range is 0.05 eV wide. Within that stretch it comes nearest at 2.22 eV, where ε is −0.24 + 19i along a, 3.4 + 22i along b and −4.1 + 25i along c.", "The remaining notes are on the crystal's structure and ground state.", "Another structure of this formula, one from the Materials Project in space group P6_3/mmc, lies 5 meV per atom below the crystal."]}, "run_times": {"this_property": ["r²SCAN single point with independent-particle optics (8 atoms, 480 k-points, 36 empty bands): 45 min on 4 vCPUs (AMD EPYC)."]}}